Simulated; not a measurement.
{"formula": "Ti2RhGa", "space_group": "P4/mmm", "property": "relaxed structure and formation energy", "method": {"name": "r²SCAN", "program": "dft", "known_error": "On alloys and other crystals with few anions or none in our tests, it missed measured formation enthalpies by 0.05 eV per atom and volumes by 1.5% on average. Its competing phases and elements may have used any of our builds. Put on one zero, their energies agreed within 0.13 meV per atom in nine of ten, but about one magnetic run in fifty ended in another state."}, "notes": ["A learned potential took the relaxation's first steps, and DFT finished it. No distortion of lower symmetry was looked for, except any that an order of spins or orbitals brings, so the crystal may be unstable against one.", "The hull is built from a list of measured and predicted phases of these elements, in the same method. Most of those were relaxed by a learned potential and then loosely by DFT, which in a few left the potential's cell as it was.", "In our tests the cohesive energies of 22 transition metals missed by 0.4 eV per atom on average, and a compound carries its elements' errors in proportion.", "The states at the Fermi level are averaged over about 0.1 eV.", "The formation energy is relative to ω-Ti (lower in r²SCAN than its usual form), fcc Rh and α-Ga.", "Our list of phases has no other structure of this formula, so none was compared.", "r²SCAN can give a metal moments that are too large, or that the real one lacks, and can choose the wrong order."], "caution": "Some of these results are doubtful; see the notes after them.", "structure": {"cell": {"a": 4.019, "c": 3.744}, "sites": [["Ti", "2e", 0, 0.5, 0.5], ["Rh", "1a", 0, 0, 0], ["Ga", "1c", 0.5, 0.5, 0]], "relaxed_in": "r²SCAN", "before_relaxation": {"source": "a calculated one from the Alexandria database", "space_group": "P4/mmm", "cell": {"a": 4.007, "c": 3.807}, "sites": [["Ti", "2e", 0, 0.5, 0.5], ["Rh", "1a", 0, 0, 0], ["Ga", "1c", 0.5, 0.5, 0]]}}, "values": {"formation_energy_eV_per_atom": -0.634, "energy_above_hull_meV_per_atom": 67, "cohesive_energy_eV_per_atom": 5.05, "band_gap_eV": 0.0, "states_at_fermi_level_per_eV_per_atom": 0.81, "unenhanced_sommerfeld_coefficient_mJ_per_K2_per_mol_of_atoms": 1.92, "density_g_per_cm3": 7.37, "volume_Å3_per_atom": 15.12, "magnetic_order": "ferromagnetic", "kind_of_order_is_decided_in_this_method": false, "net_moment_μB_per_formula_unit": 1.41, "dimensions_of_bonding": 3, "is_polar": false, "nearest_neighbours_Å": {"Ti–Ga": 2.75, "Ti–Rh": 2.75}, "neighbours": {"Ti": "4 Rh at 2.75 Å, 4 Ga at 2.75 Å and 4 Ti at 2.84 Å [cuboctahedron]", "Rh": "8 Ti at 2.75 Å and 4 Ga at 2.84 Å [cuboctahedron]", "Ga": "8 Ti at 2.75 Å and 4 Rh at 2.84 Å [cuboctahedron]"}, "shortest_distances_of_other_pairs_Å": {"Rh–Rh": 3.74, "Ga–Ga": 3.74}, "lowest_mixture_of_other_formulas": [{"formula": "Ti5Ga3", "space_group": "I4/mcm", "share_of_atoms": 0.429, "formation_energy_eV_per_atom": -0.507, "structure_is_from": "the Materials Project"}, {"formula": "Rh2TiGa", "space_group": "I4/mmm", "share_of_atoms": 0.357, "formation_energy_eV_per_atom": -0.951, "structure_is_from": "OQMD"}, {"formula": "Ti2Rh", "space_group": "I4/mmm", "share_of_atoms": 0.214, "formation_energy_eV_per_atom": -0.667, "structure_is_from": "the Materials Project"}], "energy_above_that_mixture_meV_per_atom": 67}, "notes_on_the_results": {"notes": ["Another state ties with parallel spins, which are shown by convention.", "The magnetic order is undecided, since the lowest states are too close to rank with confidence."]}, "run_times": {"relaxation_and_ground_state": ["The learned potential PET-MAD, first guess at the structure, which DFT may not use (4 atoms): 12 s on 4 vCPUs (AMD EPYC).", "r²SCAN single point, 11 runs: from 6 s (4 atoms, 144 k-points, spin-polarised) to 41 s (16 atoms, 192 k-points, spin-polarised, light settings) on 4 vCPUs (AMD EPYC), summing to 3.6 min.", "r²SCAN single point, 3 runs (spin-polarised): from 11 s (16 atoms, 192 k-points, light settings) to 51 s (16 atoms, 864 k-points) on 16 vCPUs (AMD EPYC), summing to 79 s.", "r²SCAN relaxation (4 atoms, 600 k-points, spin-polarised, 7 steps): 22 s on 4 vCPUs (AMD EPYC).", "r²SCAN relaxation, 4 runs (spin-polarised): from 17 s (4 atoms, 3,528 k-points, 4 steps) to 29 s (8 atoms, 1,728 k-points, 5 steps) on 16 vCPUs (AMD EPYC), summing to 89 s.", "r²SCAN single point, 2 runs (spin-polarised, light settings): 27 s (8 atoms, 384 k-points) and 52 s (4 atoms, 686 k-points) on 4 vCPUs (AMD EPYC).", "r²SCAN single point with band energies (4 atoms, 3,456 k-points, bands at 326 k-points, spin-polarised): 14 s on 16 vCPUs (AMD EPYC).", "Together these used 70 vCPU-minutes."]}}